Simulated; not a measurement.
{"formula": "Ni3Cu2Zn2", "space_group": "C2/m", "property": "Bader charges", "method": {"name": "r²SCAN, with Bader's analysis of the density", "program": "our DFT code", "known_error": "In our tests on over 100 crystals, our DFT code's and VASP's mean charges of an element differed by 0.01 e in the median, and by about 0.3 e at most, in perchlorates, where our DFT code's match a calculation with all the electrons."}, "notes": ["A Bader charge is not an oxidation state: in a salt it's usually smaller, and in an alloy it also counts how the atoms share the space.", "Our own script averages the atoms' charges, and gives any maximum of the density on a bond between two like atoms of a non-metal or metalloid to those atoms.", "Electrons between the atoms, as in an electride, count as an atom's unless the density has a maximum there."], "values": {"mean_charges_e": {"Ni": -0.12, "Cu": -0.04, "Zn": 0.22}, "mean_basin_volumes_Å3": {"Ni": 11.4, "Cu": 11.6, "Zn": 11.3}}, "structure": {"cell": {"a": 10.796, "b": 2.553, "c": 6.197, "beta": 110.72}, "sites": [["Ni", "2a", 0, 0, 0], ["Ni", "4i", 0.288, 0, 0.8573], ["Cu", "4i", 0.1429, 0, 0.425], ["Zn", "4i", 0.4226, 0, 0.2727]], "relaxed_in": "r²SCAN", "starting_structure": "a calculated one from the Alexandria database"}, "ground_state": {"method": "r²SCAN", "program": "our DFT code", "energy_above_hull_meV_per_atom": 71, "magnetic_order": "none"}, "run_times": {"this_property": ["Our DFT code, r²SCAN single point with Bader charges (7 atoms, 1,120 k-points): 1.8 min on 4 vCPUs (Intel Xeon)."]}}